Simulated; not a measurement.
{"formula": "SrC2O2N2", "space_group": "R3c", "property": "surface energy and band edges", "of": {"face": "(0 0 0 1)", "terminations": ["CON, with Sr at 0.30 Å beneath it as cut", "CON, with Sr at 0.58 Å beneath it as cut"]}, "method": {"name": "r²SCAN on a slab", "program": "dft"}, "notes": ["The cut breaks 9.8 Sr–O (2.53 to 3.06 Å) bonds per nm², for the two new faces together.", "The slab's two sides differ, so its energy and stress are their means, and any pair of numbers is in the order of the terminations.", "The slab is bare and stoichiometric. A learned potential (PET-OMat) chose its cut.", "The remaining notes are on the crystal's structure and ground state.", "The gap in r²SCAN is typically 20 to 30% too narrow, by our tests."], "caution": "Some of these results are doubtful; see the notes after them.", "values": {"mean_surface_energy_J_per_m2": null, "ionisation_energy_eV": null, "electron_affinity_eV": null}, "structure": {"cell": {"a": 11.914, "c": 12.56}, "sites": [["Sr", "18b", 0.0049, 0.3573, 0], ["C", "18b", 0.1204, 0.022, 0.1416], ["C", "18b", 0.1263, 0.0423, 0.8811], ["O", "18b", 0.141, 0.4278, 0.8132], ["O", "18b", 0.1704, 0.4175, 0.5421], ["N", "18b", 0.023, 0.1247, 0.6405], ["N", "18b", 0.0442, 0.1306, 0.3827]], "relaxed_in": "r²SCAN", "starting_structure": "a measured one from the Crystallography Open Database", "slab": {"atoms": 210, "thickness_A": 20.9, "surface_cell": {"a": 11.91, "b": 11.91, "gamma": 60.0}}}, "ground_state": {"method": "r²SCAN", "program": "dft", "energy_above_hull_meV_per_atom": 0, "magnetic_order": "none"}, "notes_on_the_results": {"notes": ["As cut, the slab has an electric field inside, from a polar cut or from charge that passes between its sides, and it wasn't relaxed. Another termination of this face needn't have one. Such a field tilts a slab's levels, and makes its energy depend on its thickness. So its figures are unreliable, and none is given as a value."], "on_the_method": {"known_error": "None applies, since it gives no value."}}, "run_times": {"this_property": ["The learned potential PET-OMat, first guess at the structure, which DFT may not use (42 atoms): 10 s on 4 vCPUs (Intel Xeon).", "The learned potential PET-OMat, screening and relaxations of candidate slabs, 8 runs: from 13 s (at most 128 atoms) to 16 min (at most 200 atoms, 6 faces) on 16 vCPUs, summing to 53 min.", "r²SCAN single point, 13 runs: from 19 s (84 atoms, 4 k-points, cell with vacuum) to 14 min (252 atoms, 21 k-points, cell with vacuum) on 16 vCPUs (AMD EPYC), summing to 62 min.", "r²SCAN single point (42 atoms, 32 k-points): 21 s on 4 vCPUs (AMD EPYC).", "r²SCAN single point, 4 runs (42 atoms): from 17 s (24 k-points) to 61 s (30 k-points) on 4 vCPUs, summing to 3.0 min.", "r²SCAN single point (84 atoms, 6 k-points, cell with vacuum): 24 s on 16 vCPUs (AMD EPYC).", "r²SCAN relaxation in a fixed cell (84 atoms, 4 k-points, cell with vacuum, 6 steps): 4 s on one H100 GPU.", "r²SCAN relaxation in a fixed cell (126 atoms, 4 k-points, cell with vacuum, 8 steps): 73 s on 16 vCPUs (AMD EPYC).", "r²SCAN single point with band energies (126 atoms, 6 k-points, bands at 17 k-points, cell with vacuum): 2.3 min on 16 vCPUs (AMD EPYC).", "r²SCAN single point with band energies (42 atoms, 3×3×3 k-mesh, bands at 1 k-point): 20 s on 4 vCPUs (AMD EPYC).", "HSE06 single point with band energies (42 atoms, 3×3×3 k-mesh, bands at 1 k-point): 48 s on 16 vCPUs (AMD EPYC).", "HSE06 single point (84 atoms, 4 k-points, cell with vacuum): 2.0 min on 16 vCPUs (AMD EPYC).", "Together these used 33 vCPU-hours and 4 s of an H100.", "These runs were for 7 cuts of its faces together."]}}